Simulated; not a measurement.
{"formula": "Nb2Pt9Cu", "space_group": "P4/mmm", "property": "relaxed structure and formation energy", "method": {"name": "r²SCAN", "program": "our DFT code", "known_error": "On alloys and other crystals with few anions or none in our tests, it missed measured formation enthalpies by 0.05 eV per atom and volumes by 1.5% on average. Its competing phases and elements may have used any of our builds. Put on one zero, their energies agreed within 0.13 meV per atom in nine of ten, but about one magnetic run in fifty ended in another state."}, "notes": ["A learned potential took the relaxation's first steps, and DFT finished it. No distortion of lower symmetry was looked for, except any that an order of spins or orbitals brings, so the crystal may be unstable against one.", "The values with spin–orbit coupling rest on a further run, with no atom moved. All the others leave it out. In our tests on six compounds, our DFT code and VASP differed by 0.01 eV per atom on average in the coupling's effect on the formation energy.", "The hull is built from a list of measured and predicted phases of these elements, in the same method. Most of those were relaxed by a learned potential and then loosely by DFT, which in a few left the potential's cell as it was.", "In our tests the cohesive energies of 22 transition metals missed by 0.4 eV per atom on average, and a compound carries its elements' errors in proportion.", "The states at the Fermi level are averaged over about 0.1 eV.", "A label such as Pt1 counts that element's sites, in the structure's order.", "The formation energy is relative to bcc Nb, fcc Pt and fcc Cu.", "Our list of phases has no other structure of this formula, so none was compared."], "structure": {"cell": {"a": 3.958, "c": 11.692}, "sites": [["Nb", "2g", 0, 0, 0.3221], ["Pt", "1c", 0.5, 0.5, 0], ["Pt", "2e", 0, 0.5, 0.5], ["Pt", "2h", 0.5, 0.5, 0.3338], ["Pt", "4i", 0, 0.5, 0.1657], ["Cu", "1a", 0, 0, 0]], "relaxed_in": "r²SCAN", "before_relaxation": {"source": "a calculated one from the Alexandria database", "space_group": "P4/mmm", "cell": {"a": 3.99, "c": 11.83}, "sites": [["Nb", "2g", 0, 0, 0.3228], ["Pt", "1c", 0.5, 0.5, 0], ["Pt", "2e", 0, 0.5, 0.5], ["Pt", "2h", 0.5, 0.5, 0.334], ["Pt", "4i", 0, 0.5, 0.1663], ["Cu", "1a", 0, 0, 0]]}}, "values": {"formation_energy_eV_per_atom": -0.548, "energy_above_hull_meV_per_atom": 11, "cohesive_energy_eV_per_atom": 6.21, "band_gap_eV": 0.0, "states_at_fermi_level_per_eV_per_atom": 0.43, "unenhanced_sommerfeld_coefficient_mJ_per_K2_per_mol_of_atoms": 1.01, "density_g_per_cm3": 18.18, "volume_Å3_per_atom": 15.27, "magnetic_order": "none", "formation_energy_with_spin_orbit_eV_per_atom": -0.529, "band_gap_with_spin_orbit_eV": 0.0, "states_at_fermi_level_with_spin_orbit_per_eV_per_atom": 0.44, "dimensions_of_bonding": 3, "is_polar": false, "nearest_neighbours_Å": {"Nb–Pt": 2.69, "Pt–Cu": 2.77, "Pt–Pt": 2.77}, "neighbours": {"Nb": "12 Pt (4 at 2.69, 4 at 2.80 and 4 at 2.87 Å) [cuboctahedron]", "Pt1": "8 Pt at 2.77 Å and 4 Cu at 2.80 Å [cuboctahedron]", "Pt2": "8 Pt (4 at 2.77 and 4 at 2.80 Å) and 4 Nb at 2.87 Å [cuboctahedron]", "Pt3": "8 Pt (4 at 2.77 and 4 at 2.79 Å) and 4 Nb at 2.80 Å [cuboctahedron]", "Pt4": "2 Nb at 2.69 Å, 8 Pt (2 at 2.77, 2 at 2.79 and 4 at 2.80 Å) and 2 Cu at 2.77 Å [cuboctahedron]", "Cu": "12 Pt (8 at 2.77 and 4 at 2.80 Å) [cuboctahedron]"}, "shortest_distances_of_other_pairs_Å": {"Nb–Cu": 3.77, "Nb–Nb": 3.96, "Cu–Cu": 3.96}, "lowest_mixture_of_other_formulas": [{"formula": "NbPt6Cu", "space_group": "P4/mmm", "share_of_atoms": 0.667, "formation_energy_eV_per_atom": -0.477, "structure_is_by_analogy": true}, {"formula": "NbPt3", "space_group": "Pmmn", "share_of_atoms": 0.333, "formation_energy_eV_per_atom": -0.724, "structure_is_from": "the Materials Project"}], "energy_above_that_mixture_meV_per_atom": 11}, "notes_on_the_results": {"notes": ["No lower state came from starting with parallel or opposed spins."]}, "run_times": {"relaxation_and_ground_state": ["The learned potential PET-MAD, first guess at the structure, which DFT may not use (12 atoms): 10 s on 4 vCPUs (Intel Xeon).", "Our DFT code, r²SCAN single point, 9 runs (12 atoms): from 12 s (200 k-points, light settings) to 30 s (486 k-points) on 4 vCPUs (AMD EPYC), summing to 2.7 min.", "Our DFT code, r²SCAN single point, 3 runs (24 atoms, spin-polarised, light settings): from 8 s (100 k-points) to 22 s (128 k-points) on 16 vCPUs (AMD EPYC), summing to 43 s.", "Our DFT code, r²SCAN relaxation (12 atoms, 196 k-points, 5 steps): 9 s on 16 vCPUs (AMD EPYC).", "Our DFT code, r²SCAN single point with band energies (12 atoms, 256 k-points, bands at 126 k-points): 12 s on 16 vCPUs (AMD EPYC).", "Our DFT code, r²SCAN single point with density of states (12 atoms, 128 k-points, 1,024-point k-mesh for the density of states): 15 s on 16 vCPUs (AMD EPYC).", "Our DFT code, r²SCAN+SOC single point with density of states (12 atoms, 128 k-points, 1,024-point k-mesh for the density of states): 38 s on 16 vCPUs (AMD EPYC).", "Together these used 43 vCPU-minutes."]}}